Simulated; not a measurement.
{"formula": "CdZnSe2", "space_group": "Cm", "property": "point defect", "of": {"defect": "Se vacancy", "site": ["Se", "2a", 0.9295, 0, 0.3179]}, "method": {"name": "r²SCAN+rVV10 supercell at one k-point, searched from several starting structures in PBEsol, corrected for its size, and set against HSE06's band edges", "program": "VASP 6.6.1, with our DFT code for the band edges and the permittivity, and pydefect 0.10.1 for the correction", "known_error": "Seven anion vacancies' levels were 0.6 eV from measured ones on average; formation energies were 0.5 eV off for Schottky and Frenkel pairs, nearly all in halides, and a like calculation of neutral oxygen vacancies was 0.8 eV off."}, "notes": ["Only the nearest neighbours are listed, so longer bonds may be left out.", "The remaining notes are on the crystal's structure and ground state.", "The gap in r²SCAN+rVV10 is typically 20 to 30% too narrow, by our tests."], "caution": "Some of these results are doubtful; see the notes after them.", "values": {"host_band_gap_eV": 1.85, "stable_charges": [2, 0], "further_charges_may_be_stable": true, "transition_levels": [{"charges": "+2/0", "above_valence_band_eV": 1.09, "below_conduction_band_eV": 0.76}], "formation_energy_with_fermi_level_at_valence_band_top_eV": {"+2": -0.1, "+1": 1.34, "0": 2.08}, "formation_energy_with_fermi_level_in_mid_gap_eV": 1.75, "growth_for_these_energies": {"favours_the_defect": "most", "chemical_potentials_from_elements_at_0_K_eV": {"Se": -1.45}, "in_equilibrium_with": ["the phases into which the crystal would decompose, in its place", "elemental Cd", "solid ZnSe from the Materials Project"]}, "opposite_growth": {"chemical_potentials_from_elements_at_0_K_eV": {"Se": 0.0}, "in_equilibrium_with": ["the phases into which the crystal would decompose, in its place", "elemental Se"], "adds_to_formation_energy_eV": 1.45}, "capture_of_a_carrier": {"charge_before": 1, "captures": "electron", "zero_phonon_line_eV": 1.12, "relaxation_energy_eV": 1.06, "mean_phonon_energy_meV": 8, "huang_rhys_factor": 131.6, "classical_barrier_to_nonradiative_capture_eV": 0.0, "emission_peak_if_radiative_eV": null, "emission_width_at_300_K_eV": null}}, "structure": {"cell": {"a": 13.726, "b": 4.123, "c": 7.23, "beta": 99.62}, "sites": [["Cd", "2a", 0, 0, 0], ["Cd", "2a", 0.2438, 0, 0.7335], ["Zn", "2a", 0.4926, 0, 0.484], ["Zn", "2a", 0.7485, 0, 0.2447], ["Se", "2a", 0.1949, 0, 0.0709], ["Se", "2a", 0.4381, 0, 0.7878], ["Se", "2a", 0.6731, 0, 0.5285], ["Se", "2a", 0.9295, 0, 0.3179]], "relaxed_in": "r²SCAN+rVV10", "starting_structure": "a calculated one from the Alexandria database"}, "ground_state": {"method": "r²SCAN+rVV10", "program": "our DFT code", "energy_above_hull_meV_per_atom": 10, "magnetic_order": "none"}, "notes_on_the_results": {"notes": ["Charges from +2 to 0 were calculated, in a supercell of 48 atoms whose images lie 11.0 Å apart. There, at one mean-value k-point, away from Γ, VASP relaxed nine defect structures with PBEsol, and then, with r²SCAN+rVV10, the best at each charge that the defect held. A relaxation stops, often at its first step in the second functional, once it is predicted to gain under 4 meV more in the first or 8 meV in the second, and that gain is counted. One that runs out of steps may have up to 50 meV left. The size correction (after Kumagai and Oba) uses a static permittivity of 9.7 to 9.8 by axis. Of three sites it is on the one that is lowest at a charge of +2, by 0.02 and 0.02 eV in PBEsol. Its other charges were started only there, and on another site its levels may differ. Of the four sites that Se has, only three were calculated.", "Aligned by the mean electrostatic potential, HSE06's valence-band top lies 0.29 eV below r²SCAN+rVV10's, and its conduction-band bottom 0.25 eV above r²SCAN+rVV10's, whose gap is 1.30 eV with the supercell's settings. Unless it is said below, a deep level stays put while those edges move, so its depth changes by that edge's shift.", "The level (+2/0) takes more than one electron at once (negative U), and there the charge +1 lies 0.35 eV higher.", "At a charge of +2, its 3 nearest Zn (at first 2.46 Å away) move about 0.65 Å outwards, and its nearest Cd (at first 2.64 Å away) moves about 0.65 Å outwards. At a charge of 0, one Cd atom nearby moves 1.0 Å towards the site, and then has 1 Zn at 2.66 Å and 3 Se at 2.84 to 2.96 Å.", "These energies put the crystal 10 meV per atom above its competing phases of other formulas, which is within the functional's error, so it is taken as level with them, which narrows the chemical potentials' range or fixes them.", "At a charge of +1 the defect can capture an electron from the conduction-band bottom, which frees 1.12 eV. The atoms then move, by 10.6 amu^½ Å in mass-weighted distance, and give 1.06 eV to phonons, so the emission peaks at 0.05 eV. Of that relaxation, 0.08 eV is the correction for the cell's size, mostly for the ions' polarisation beyond it. The motion and its forces are only those within the cell. By the forces that set off that motion, the phonons' mean energy is 8 meV, and so the Huang–Rhys factor is 132. That makes the band 0.22 eV wide at half its height in the cold, and 0.55 eV at 300 K. The two states' parabolas cross 0.00 eV up, which is the classical barrier to capture without light. Any error in HSE06's gap passes into these energies. This capture is at the level (+1/0), 0.73 eV above the valence-band top and 1.12 eV below the conduction-band bottom. That isn't among the levels above, since the state at a charge of +1 misses being stable by 0.35 eV where it comes nearest. In that state, with one unpaired electron and 42% of the atoms' spin on one Cd, its 3 nearest Zn (at first 2.46 Å away) move about 0.5 Å outwards, and its nearest Cd (at first 2.64 Å away) moves about 0.5 Å inwards. Stiff modes rule the phonons' mean energy, so the Huang–Rhys factor is a lower bound. By these energies so much of what the capture frees goes to phonons that it would hardly give light, so its peak and width are only for information. In our tests in GaN, this method's emission peaks were 0.15 to 0.9 eV too low.", "No run was made at a negative charge, since the search stops where PBEsol shows no level of the defect's own for more electrons, so such a state isn't ruled out.", "A separate search, for the crystal's doping limits, found this defect lower, with a formation energy at the valence-band top of 3.63 eV at a charge of −1, though perhaps on another site. So a stable charge or a level may be missing or wrong here.", "With the Fermi level less than 0.05 eV above the valence-band top its energy is below zero, so it would form until it had pushed the Fermi level back.", "The remaining notes are on the crystal's structure and ground state.", "Another structure of this formula, one built by analogy in space group I-42d, lies 5 meV per atom below the crystal."]}, "run_times": {"this_property": ["Our DFT code, r²SCAN single point, 2 runs (8 atoms): 9 s (48 k-points) and 24 s (200 k-points) on 4 vCPUs (AMD EPYC).", "Our DFT code, r²SCAN single point with band energies, 3 runs (8 atoms): from 8 s (48 k-points, bands at 5 k-points) to 26 s (48 k-points, bands at 108 k-points) on 4 vCPUs (AMD EPYC), summing to 51 s.", "Our DFT code, HSE06 single point (8 atoms, 80 k-points): 1.8 min on 16 vCPUs (AMD EPYC).", "Our DFT code, r²SCAN DFPT Γ-point phonons, permittivity and Born charges with their ground state (8 atoms, 128 k-points, 363-point k-mesh for the density and further k-points of its own for the field's response): 2.2 min on 16 vCPUs (AMD EPYC).", "pydefect, finite-size charge corrections, 9 runs: 2 to 3 s each on 4 vCPUs (AMD EPYC), summing to 24 s.", "Its runs, timed or not, include those on the perfect crystal, and any on an element, but not those behind its hull of competing phases."]}}